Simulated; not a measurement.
{"material": "amorphous Ta₂O₅", "defect": "Ag in place of Ta", "method": "These results are calculated by density functional theory, in the hybrid HSE06 unless a key names another functional. The film is modelled by 6 periodic cells, with no surface, which were chosen from 8 for a low energy and a wide gap. First the learned potential PET-MAD-S 1.6 quenched them from the melt at about 70 K/ps, with springs to keep hot anions from pairing. r²SCAN then aged each by keeping whichever of over 100 local disturbances lowered it, and r²SCAN+rVV10 relaxed it to zero stress. Plain r²SCAN then relaxed its atoms once more. Each site is a random Ta atom of a cell. The film only relaxes about the defect, and isn't melted or annealed with it, so an impurity that was there during growth may be bonded otherwise. Our plane-wave PAW DFT code relaxed each charge at fixed volume and spin, first in r²SCAN (500 eV) from distorted starts and from the neighbouring charges' structures, and then in HSE06 (450 eV) from the best of those, at Γ. Spin–orbit coupling and zero-point motion are left out. Charged cells have Kumagai and Oba's correction, and vertical levels that of Gake et al., both in our own code, with the film's dielectric constants from perturbation theory in r²SCAN, at Γ in one to three of its cells.", "known_error": "In our tests, mostly on vacancies, H and main-group guests in oxides and nitrides, a site's thermodynamic level in HSE06 moved by 0.05 eV in VASP at the same structures (root mean square), by 0.2 in a cell four times as large, and by 0.2 with 60% more starts, which moved a mean of six sites by 0.1. Most hardly moved, and a few by 1 eV or more. Those starts moved HSE06's vertical levels by 0.4 eV, and formation energies in both HSE06 and r²SCAN by 0.2, apart from two sites in Si₃N₄. Where we compared them, HSE06's gaps of such cells lay from about 1.5 eV under measured ones (SiO₂ and AlN) to about 1 over (Nb₂O₅), so whether a level near an edge is in a real film's gap isn't settled.", "check_against_measurements": "In HSE06, eleven vertical levels in amorphous oxides were 0.9 eV from measured absorption, photoemission and detrapping energies (root mean square), which misses our bar of 0.6, though an absorption also has the attraction that these leave out. The error in a change was 1.2 eV, against 2.1 for predicting none. HSE06's thermodynamic levels in two silicate glasses failed against redox potentials in melts: under 80% of pairs were in order, and changes were worse than predicting none. A melt compensates each charge and these cells don't, and the errors follow the defect's charge, by about 1 eV for each unit.", "definitions": "A level is the Fermi level at which two relaxed charges are equal in energy, whatever barrier lies between them. A vertical level keeps the atoms of its first charge, and has no attraction between electron and hole. Each method's edges are its own highest filled and lowest empty levels of the same cell with nothing added. They can be tail states, and they and the film's own traps can lie on the miscoordinated atoms that a fast quench leaves. U is the level at which a charge gains an electron less that at which it loses one. It is given only at sites where every carrier is on or beside the defect, and the spin on the Ag changes in both steps with no bond between anions made or broken, so its mean needn't be the difference of the mean levels. A carrier counts as spread if under about half of it lies in a sphere of 15 atoms' volume. So small a cell can't hold a shallow, hydrogen-like state. A state with no unpaired electron is spin-restricted. Each method has its own state of each charge, which is the lowest that it found, except that one with a spread carrier has to be 0.7 eV lower to count, and one with a carrier trapped elsewhere 0.5 eV. Charges that weren't tried can be lower, as the film itself can trap further carriers. A bond is any contact within 0.45 Å of the covalent radii's sum that no third atom bridges at over 80°. Formation energies have the Fermi level at the method's own valence edge, and exchange atoms with fcc Ag and bcc Ta. They leave out what the glass itself gained, where undoing the defect shows a gain. If the Ag held all the change, its formal valence would be the charge plus 5. An atom's spin or share is that in its Voronoi cell.", "charges_tried": ["0", "−1", "−2", "−3", "−4"], "site": "6 of 6", "place_angstrom": [3.26, 6.86, 7.36], "bonds_of_the_Ta_that_was_there_in_r2scan": "O at 1.84, O at 1.89, O at 1.91, O at 1.95, O at 2.10 Å", "the_host_cells_atoms_by_number_of_bonds_in_r2scan": {"O": {"2": 54, "3": 21}, "Ta": {"4": 1, "5": 9, "6": 18, "7": 2}}, "structure_before_relaxing_made_from_the_r2scan_host": {"lattice_angstrom": [[11.771, -0.259, -0.158], [-0.258, 11.714, 0.072], [-0.147, 0.063, 10.835]], "positions_angstrom": {"O1": [6.88, 5.65, 2.78], "O2": [3.8, 0.93, 8.19], "O3": [10.75, 1.14, 3.87], "O4": [6.19, 8.53, 7.12], "O5": [8.62, 11.17, 3.33], "O6": [0.07, 5.25, 7.31], "O7": [11.25, 5.93, 4.68], "O8": [5.7, 2.17, 9.89], "O9": [7.59, 6.25, 7.73], "O10": [4.79, 5.9, 7.98], "O11": [0.36, 3.97, 9.86], "O12": [8.88, 4.71, 0.42], "O13": [8.34, 9.63, 6.53], "O14": [4.68, 4.22, 3.54], "O15": [10.03, 8.7, 3.91], "O16": [6.92, 3.32, 1.42], "O17": [3.72, 3.0, 0.75], "O18": [0.02, 7.33, 10.18], "O19": [7.99, 8.76, 2.0], "O20": [2.47, 4.02, 6.28], "O21": [2.38, 10.32, 9.46], "O22": [5.54, 10.63, 3.24], "O23": [1.29, 1.76, 7.26], "O24": [2.24, 11.01, 6.67], "O25": [1.93, 5.25, 3.95], "O26": [4.18, 1.75, 5.39], "O27": [5.2, 10.63, 8.81], "O28": [0.22, 9.36, 5.98], "O29": [8.71, 3.28, 3.51], "O30": [5.91, 9.42, 0.52], "O31": [2.63, 3.12, 8.89], "O32": [11.24, 0.87, 9.79], "O33": [4.19, 6.58, 5.5], "O34": [7.0, 7.18, 4.82], "O35": [10.67, 11.43, 1.7], "O36": [6.95, 1.12, 4.34], "O37": [3.32, 9.97, 1.47], "O38": [2.08, 2.46, 3.25], "O39": [4.24, 0.28, 0.14], "O40": [1.94, 1.11, 10.06], "O41": [7.75, 3.27, 7.35], "O42": [1.88, 0.48, 1.67], "O43": [-0.07, 3.37, 5.35], "O44": [5.27, 11.01, 6.23], "O45": [9.28, 1.61, 5.73], "O46": [8.77, 1.92, 9.84], "O47": [9.37, 9.86, 0.3], "O48": [9.12, 7.62, 10.1], "O49": [10.74, 8.2, 1.55], "O50": [4.25, 6.86, 3.08], "O51": [7.81, 0.35, 7.66], "O52": [9.7, 5.87, 2.59], "O53": [6.9, 6.97, 10.6], "O54": [10.74, 9.3, 8.57], "O55": [1.86, 6.74, 6.01], "O56": [1.03, 7.52, 3.08], "O57": [8.87, 1.57, 1.63], "O58": [0.51, 10.06, 0.28], "O59": [6.21, 4.84, 5.71], "O60": [0.43, 10.75, 3.52], "O61": [9.99, 5.4, 8.98], "O62": [2.64, 8.86, 4.65], "O63": [4.86, 3.24, 7.58], "O64": [4.79, 1.31, 2.74], "O65": [1.16, 0.84, 4.98], "O66": [9.68, 7.58, 6.49], "O67": [11.65, 2.16, 1.5], "O68": [6.76, 0.35, 0.83], "O69": [10.55, 11.29, 6.5], "O70": [6.91, 4.48, 9.39], "O71": [3.49, 8.67, 7.61], "O72": [2.02, 6.32, 8.67], "O73": [3.15, 11.3, 4.21], "O74": [10.78, 2.15, 7.67], "O75": [7.52, 9.66, 9.23], "Ta76": [7.51, 8.73, 10.9], "Ta77": [8.28, 4.61, 2.24], "Ta78": [7.33, 2.0, 0.21], "Ta79": [5.55, 5.86, 4.2], "Ta80": [9.51, 9.79, 2.37], "Ta81": [8.82, 1.89, 7.7], "Ta82": [6.67, 10.31, 7.66], "Ta83": [0.74, 2.27, 9.05], "Ta84": [7.74, 7.66, 6.42], "Ta85": [3.79, 2.84, 2.63], "Ta86": [1.61, 10.39, 4.97], "Ta87": [8.26, 5.8, 9.72], "Ta88": [5.14, 0.19, 4.53], "Ta89": [2.67, 7.04, 4.08], "Ta90": [10.46, 1.18, 0.57], "Ta91": [0.7, 1.01, 3.05], "Ta92": [11.39, 1.3, 5.82], "Ta93": [3.27, 2.45, 6.86], "Ta94": [0.82, 4.99, 5.5], "Ta95": [0.15, 5.69, 9.08], "Ta96": [8.71, 1.35, 3.82], "Ta97": [3.45, 10.6, 8.03], "Ta98": [10.39, 9.36, 6.75], "Ta99": [3.81, 2.0, 9.96], "Ta100": [5.1, 10.8, 1.44], "Ta101": [10.8, 8.6, 10.43], "Ta102": [10.94, 7.14, 3.25], "Ta103": [6.14, 4.61, 7.6], "Ta104": [2.13, 10.98, 0.42], "Ag105": [3.26, 6.86, 7.36]}}, "gap_in_hse06_ev": 4.88, "gap_in_r2scan_ev": 3.79, "levels": [{"charges": "0/−1", "above_valence_edge_in_hse06_ev": 2.48, "below_conduction_edge_in_hse06_ev": 2.4, "above_valence_edge_in_r2scan_ev": 1.61, "notes_on_hse06": ["Here a carrier lies mainly on the film's atoms beyond the defect's first neighbours at charge 0 and −1, in a trap that the film has anyway or that the defect made."]}, {"charges": "−1/−2", "above_valence_edge_in_hse06_ev": 2.99, "below_conduction_edge_in_hse06_ev": 1.89, "above_valence_edge_in_r2scan_ev": 1.91, "notes_on_hse06": ["Here a carrier lies mainly on the film's atoms beyond the defect's first neighbours at charge −1, in a trap that the film has anyway or that the defect made."]}, {"charges": "−2/−3", "above_valence_edge_in_hse06_ev": 2.77, "below_conduction_edge_in_hse06_ev": 2.11, "above_valence_edge_in_r2scan_ev": 1.86, "notes_on_hse06": ["Here neither charge is the lowest anywhere in the gap."]}, {"charges": "−3/−4", "above_valence_edge_in_hse06_ev": 2.6, "below_conduction_edge_in_hse06_ev": 2.28, "above_valence_edge_in_r2scan_ev": 2.01}, {"charges": "−1/−3", "above_valence_edge_in_hse06_ev": 2.88, "below_conduction_edge_in_hse06_ev": 2.0, "above_valence_edge_in_r2scan_ev": 1.88, "notes_on_hse06": ["Here a carrier lies mainly on the film's atoms beyond the defect's first neighbours at charge −1, in a trap that the film has anyway or that the defect made."]}, {"charges": "−2/−4", "above_valence_edge_in_hse06_ev": 2.68, "below_conduction_edge_in_hse06_ev": 2.2, "above_valence_edge_in_r2scan_ev": 1.93}, {"charges": "−1/−4", "above_valence_edge_in_hse06_ev": 2.78, "below_conduction_edge_in_hse06_ev": 2.09, "above_valence_edge_in_r2scan_ev": 1.93, "notes_on_hse06": ["Here a carrier lies mainly on the film's atoms beyond the defect's first neighbours at charge −1, in a trap that the film has anyway or that the defect made."]}], "vertical_levels": [{"from_charge": "−2", "to_charge": "−1", "above_valence_edge_in_hse06_ev": 1.4, "below_conduction_edge_in_hse06_ev": 3.48}, {"from_charge": "−3", "to_charge": "−2", "above_valence_edge_in_hse06_ev": 1.22, "below_conduction_edge_in_hse06_ev": 3.66}, {"from_charge": "−3", "to_charge": "−4", "above_valence_edge_in_hse06_ev": 4.29, "below_conduction_edge_in_hse06_ev": 0.58}, {"from_charge": "−4", "to_charge": "−3", "above_valence_edge_in_hse06_ev": 1.31, "below_conduction_edge_in_hse06_ev": 3.57}], "states_in_hse06": [{"charge": "0", "unpaired_electrons": 2, "carriers": "some trapped elsewhere in the film", "lowest_of_the_charges_tried_at_fermi_levels": "below 2.48 eV", "formation_energy_in_r2scan_ev": 10.43, "bonds_of_the_added_Ag": "O at 2.12, O at 2.18, O at 2.48 Å", "new_bonds_between_anions": ["O55–O72 at 1.19 Å"], "atoms_with_most_spin": [{"atom": "O55", "spin": 1.0, "from_the_added_atom_angstrom": 3.2, "bonds": "O at 1.19 Å"}, {"atom": "O72", "spin": 0.98, "from_the_added_atom_angstrom": 3.6, "bonds": "O at 1.19 Å"}], "trapped_pairs": [{"what": "two holes, in a new bond", "mainly_on": [{"atom": "O55", "from_the_added_atom_angstrom": 3.2, "bonds": "O at 1.19 Å"}, {"atom": "O72", "from_the_added_atom_angstrom": 3.6, "bonds": "O at 1.19 Å"}]}], "other_minima": [{"uncorrected_energy_over_this_in_hse06_ev": 0.8, "unpaired_electrons": 2}], "unpaired_electrons_tried_in_either_method": [0, 2, 4], "starts": {"HSE06": 4, "r²SCAN": 47}, "largest_force_ev_per_angstrom": 0.025, "relaxed_positions_of_atoms_that_moved_over_0.15_angstrom": {"O1": [7.06, 5.47, 2.89], "O2": [3.44, 1.11, 8.22], "O5": [8.7, 10.89, 3.64], "O6": [0.56, 5.61, 7.59], "O7": [11.71, 6.17, 4.82], "O8": [5.17, 2.72, 9.41], "O9": [7.47, 6.44, 7.73], "O10": [4.51, 5.43, 8.08], "O11": [-0.22, 3.94, 9.97], "O12": [8.8, 5.13, 0.36], "O14": [4.76, 4.06, 3.52], "O15": [10.26, 8.43, 3.93], "O16": [7.12, 3.34, 1.19], "O17": [3.8, 2.93, 0.92], "O19": [8.05, 8.64, 1.89], "O20": [2.19, 3.66, 6.4], "O21": [2.23, 10.31, 9.39], "O22": [5.81, 10.66, 2.93], "O23": [1.0, 1.65, 7.51], "O24": [2.41, 11.59, 6.43], "O25": [2.06, 5.12, 4.29], "O26": [3.98, 1.55, 4.71], "O27": [5.08, 10.66, 8.61], "O28": [0.35, 9.35, 6.35], "O29": [8.88, 3.04, 3.18], "O30": [6.09, 9.78, 0.37], "O31": [2.1, 3.28, 9.27], "O32": [10.81, 0.79, 9.8], "O33": [4.07, 6.67, 5.05], "O35": [10.94, 10.9, 2.2], "O36": [6.99, 1.13, 4.11], "O37": [3.55, 10.02, 1.24], "O38": [2.05, 2.52, 3.02], "O39": [4.06, 0.38, -0.08], "O40": [1.62, 1.11, 10.26], "O41": [7.51, 3.35, 7.13], "O42": [2.0, 0.15, 1.93], "O43": [-0.41, 3.64, 5.55], "O44": [5.63, 11.18, 6.04], "O46": [8.42, 2.24, 9.51], "O47": [9.49, 10.04, 0.41], "O50": [4.31, 6.49, 2.61], "O52": [9.97, 5.56, 2.71], "O53": [6.68, 7.23, 10.38], "O55": [3.18, 7.14, 10.5], "O56": [1.07, 6.77, 2.47], "O57": [8.96, 0.95, 1.64], "O59": [5.94, 4.9, 5.76], "O60": [0.86, 10.98, 4.24], "O61": [9.66, 5.44, 8.68], "O62": [2.08, 8.34, 4.28], "O63": [4.57, 2.83, 6.85], "O64": [4.82, 0.99, 2.45], "O65": [1.24, 1.58, 5.13], "O67": [11.65, 1.52, 1.49], "O68": [6.54, 0.78, 0.24], "O71": [3.08, 9.3, 6.9], "O72": [2.73, 6.05, 10.62], "O73": [3.57, 10.52, 4.35], "O74": [10.58, 2.26, 7.68], "O75": [7.58, 9.83, 9.16], "Ta76": [7.51, 8.89, 10.82], "Ta77": [8.39, 4.53, 2.14], "Ta78": [6.97, 2.47, -0.41], "Ta80": [9.53, 9.55, 2.62], "Ta81": [8.64, 2.02, 7.55], "Ta83": [0.38, 2.22, 9.23], "Ta85": [3.87, 2.61, 2.83], "Ta86": [1.97, 9.94, 5.29], "Ta87": [7.92, 5.99, 9.61], "Ta88": [5.27, -0.01, 4.28], "Ta89": [2.74, 6.71, 3.57], "Ta90": [10.44, 0.33, 0.76], "Ta91": [0.82, 0.96, 3.23], "Ta92": [11.28, 1.37, 5.91], "Ta93": [2.92, 1.91, 6.43], "Ta94": [0.86, 4.89, 5.79], "Ta95": [-0.36, 5.62, 9.19], "Ta96": [8.77, 1.18, 3.71], "Ta97": [3.31, 10.82, 8.03], "Ta99": [3.41, 2.21, 10.03], "Ta100": [5.15, 11.14, 1.23], "Ta102": [11.19, 6.85, 3.15], "Ta103": [5.64, 4.19, 7.53], "Ag105": [3.9, 7.35, 7.42]}}, {"charge": "−1", "unpaired_electrons": 1, "carriers": "some trapped elsewhere in the film", "lowest_of_the_charges_tried_at_fermi_levels": "above 2.48 eV and below 2.78 eV", "formation_energy_in_r2scan_ev": 12.04, "correction_included_in_hse06_ev": 0.21, "bonds_of_the_added_Ag": "O at 2.12, O at 2.19, O at 2.51 Å", "new_bonds_between_anions": ["O55–O72 at 1.30 Å"], "atoms_with_most_spin": [{"atom": "O55", "spin": 0.53, "from_the_added_atom_angstrom": 3.2, "bonds": "O at 1.30, Ta at 2.15 Å"}, {"atom": "O72", "spin": 0.49, "from_the_added_atom_angstrom": 4.5, "bonds": "O at 1.30, Ta at 2.09 Å"}], "trapped_pairs": [{"what": "two holes, in a new bond", "mainly_on": [{"atom": "O55", "from_the_added_atom_angstrom": 3.2, "bonds": "O at 1.30, Ta at 2.15 Å"}, {"atom": "O72", "from_the_added_atom_angstrom": 4.5, "bonds": "O at 1.30, Ta at 2.09 Å"}]}], "other_minima": [{"uncorrected_energy_over_this_in_hse06_ev": 2.13, "unpaired_electrons": 1, "carriers": "on or beside the defect"}, {"uncorrected_energy_over_this_in_hse06_ev": 2.18, "unpaired_electrons": 1}, {"uncorrected_energy_over_this_in_hse06_ev": 2.6, "unpaired_electrons": 1, "carriers": "on or beside the defect"}], "unpaired_electrons_tried_in_either_method": [1, 3], "starts": {"HSE06": 5, "r²SCAN": 23}, "largest_force_ev_per_angstrom": 0.019, "relaxed_positions_of_atoms_that_moved_over_0.15_angstrom": {"O1": [7.02, 5.47, 2.9], "O2": [3.46, 1.09, 8.23], "O5": [8.66, 10.9, 3.62], "O6": [0.58, 5.56, 7.59], "O7": [11.7, 6.17, 4.82], "O8": [5.21, 2.75, 9.43], "O10": [4.61, 5.45, 8.14], "O11": [-0.28, 3.83, 9.9], "O12": [8.83, 5.09, 0.42], "O14": [4.76, 4.04, 3.55], "O15": [10.26, 8.46, 3.96], "O16": [7.14, 3.32, 1.21], "O17": [3.8, 2.92, 0.92], "O19": [8.04, 8.59, 1.91], "O20": [2.2, 3.65, 6.35], "O21": [2.22, 10.28, 9.41], "O22": [5.81, 10.65, 2.93], "O23": [1.01, 1.63, 7.48], "O24": [2.42, 11.57, 6.44], "O25": [2.05, 5.13, 4.3], "O26": [4.0, 1.54, 4.73], "O27": [5.07, 10.63, 8.6], "O28": [0.38, 9.33, 6.38], "O29": [8.88, 3.06, 3.24], "O30": [6.06, 9.74, 0.38], "O31": [2.12, 3.25, 9.21], "O32": [10.83, 0.73, 9.8], "O33": [4.07, 6.65, 5.07], "O35": [10.93, 10.91, 2.24], "O36": [6.98, 1.14, 4.1], "O37": [3.54, 10.02, 1.23], "O38": [2.05, 2.51, 3.03], "O39": [4.07, 0.37, -0.09], "O40": [1.65, 1.12, 10.28], "O41": [7.53, 3.28, 7.12], "O42": [2.05, 0.14, 1.97], "O43": [-0.43, 3.62, 5.57], "O44": [5.67, 11.1, 6.01], "O46": [8.44, 2.16, 9.51], "O47": [9.42, 10.09, 0.47], "O50": [4.3, 6.47, 2.63], "O52": [9.94, 5.61, 2.74], "O53": [6.77, 7.15, 10.36], "O54": [10.61, 9.42, 8.65], "O55": [2.09, 6.03, 9.81], "O56": [1.07, 6.8, 2.49], "O57": [8.99, 1.01, 1.64], "O58": [0.42, 10.21, 0.28], "O59": [5.95, 4.87, 5.8], "O60": [0.85, 10.95, 4.25], "O61": [9.94, 5.57, 8.93], "O62": [2.09, 8.33, 4.32], "O63": [4.57, 2.84, 6.89], "O64": [4.81, 0.97, 2.45], "O65": [1.25, 1.55, 5.11], "O67": [11.69, 1.5, 1.48], "O68": [6.54, 0.78, 0.24], "O71": [3.09, 9.28, 6.92], "O72": [1.51, 5.5, 10.85], "O73": [3.57, 10.52, 4.36], "O74": [10.57, 2.15, 7.66], "Ta78": [7.01, 2.47, -0.4], "Ta80": [9.51, 9.56, 2.62], "Ta81": [8.64, 1.95, 7.55], "Ta83": [0.36, 2.18, 9.21], "Ta85": [3.87, 2.59, 2.83], "Ta86": [1.97, 9.93, 5.31], "Ta87": [8.14, 5.94, 9.6], "Ta88": [5.28, -0.03, 4.28], "Ta89": [2.73, 6.7, 3.57], "Ta90": [10.45, 0.32, 0.76], "Ta91": [0.83, 0.94, 3.23], "Ta93": [2.94, 1.91, 6.43], "Ta94": [0.83, 4.88, 5.8], "Ta95": [0.02, 5.64, 9.38], "Ta96": [8.76, 1.18, 3.71], "Ta97": [3.3, 10.79, 8.05], "Ta99": [3.42, 2.22, 10.02], "Ta100": [5.15, 11.13, 1.22], "Ta102": [11.18, 6.89, 3.16], "Ta103": [5.7, 4.17, 7.58], "Ag105": [3.89, 7.33, 7.48]}}, {"charge": "−2", "unpaired_electrons": 0, "carriers": "on or beside the defect", "formation_energy_in_r2scan_ev": 13.95, "correction_included_in_hse06_ev": 0.23, "bonds_of_the_added_Ag": "O at 2.12, O at 2.19 Å", "new_bonds_between_anions": ["O55–O72 at 1.45 Å"], "other_minima": [{"uncorrected_energy_over_this_in_hse06_ev": 0.36, "unpaired_electrons": 0}], "unpaired_electrons_tried_in_either_method": [0, 2], "starts": {"HSE06": 3, "r²SCAN": 25}, "largest_force_ev_per_angstrom": 0.027, "relaxed_positions_of_atoms_that_moved_over_0.15_angstrom": {"O1": [7.01, 5.5, 2.9], "O2": [3.47, 1.11, 8.23], "O5": [8.65, 10.92, 3.61], "O6": [0.58, 5.59, 7.55], "O7": [11.68, 6.18, 4.8], "O8": [5.22, 2.78, 9.44], "O10": [4.67, 5.49, 8.14], "O11": [-0.25, 3.83, 9.88], "O12": [8.83, 5.1, 0.44], "O14": [4.75, 4.07, 3.55], "O15": [10.26, 8.49, 3.95], "O16": [7.14, 3.34, 1.23], "O17": [3.8, 2.95, 0.92], "O18": [-0.03, 7.52, 10.1], "O19": [8.04, 8.58, 1.91], "O20": [2.21, 3.67, 6.32], "O21": [2.21, 10.32, 9.41], "O22": [5.81, 10.68, 2.93], "O23": [1.02, 1.66, 7.47], "O24": [2.43, 11.6, 6.45], "O25": [2.05, 5.17, 4.29], "O26": [4.0, 1.56, 4.74], "O27": [5.07, 10.64, 8.61], "O28": [0.39, 9.35, 6.4], "O29": [8.88, 3.09, 3.26], "O30": [6.07, 9.77, 0.39], "O31": [2.14, 3.26, 9.18], "O32": [10.84, 0.74, 9.81], "O33": [4.07, 6.66, 5.09], "O35": [10.93, 10.93, 2.25], "O36": [6.98, 1.16, 4.1], "O37": [3.54, 10.05, 1.22], "O38": [2.05, 2.53, 3.03], "O39": [4.08, 0.4, -0.09], "O40": [1.66, 1.16, 10.3], "O41": [7.54, 3.27, 7.11], "O42": [2.06, 0.16, 1.98], "O43": [-0.44, 3.63, 5.59], "O44": [5.66, 11.12, 6.02], "O46": [8.45, 2.15, 9.51], "O47": [9.41, 10.13, 0.49], "O48": [9.1, 7.77, 10.14], "O50": [4.32, 6.5, 2.65], "O52": [9.93, 5.64, 2.75], "O53": [6.78, 7.14, 10.38], "O54": [10.58, 9.48, 8.64], "O55": [2.13, 6.11, 9.58], "O56": [1.07, 6.87, 2.5], "O57": [8.99, 1.05, 1.65], "O58": [0.42, 10.25, 0.28], "O59": [5.98, 4.88, 5.8], "O60": [0.85, 10.96, 4.25], "O61": [9.98, 5.57, 8.98], "O62": [2.11, 8.35, 4.34], "O63": [4.58, 2.88, 6.91], "O64": [4.81, 1.0, 2.45], "O65": [1.26, 1.56, 5.11], "O67": [11.7, 1.51, 1.48], "O68": [6.54, 0.81, 0.24], "O71": [3.09, 9.3, 6.93], "O72": [1.59, 5.58, 10.82], "O73": [3.57, 10.55, 4.36], "O74": [10.57, 2.14, 7.66], "Ta78": [7.02, 2.51, -0.4], "Ta80": [9.5, 9.58, 2.6], "Ta81": [8.64, 1.94, 7.55], "Ta83": [0.36, 2.21, 9.21], "Ta85": [3.87, 2.62, 2.83], "Ta86": [1.98, 9.95, 5.32], "Ta87": [8.26, 5.94, 9.58], "Ta88": [5.28, -0.01, 4.29], "Ta89": [2.74, 6.73, 3.57], "Ta90": [10.45, 0.34, 0.76], "Ta91": [0.83, 0.95, 3.23], "Ta93": [2.95, 1.95, 6.44], "Ta94": [0.82, 4.91, 5.81], "Ta95": [0.25, 5.67, 9.44], "Ta96": [8.76, 1.21, 3.71], "Ta97": [3.3, 10.82, 8.06], "Ta99": [3.43, 2.25, 10.02], "Ta100": [5.16, 11.16, 1.21], "Ta102": [11.18, 6.92, 3.15], "Ta103": [5.73, 4.2, 7.6], "Ag105": [3.79, 7.33, 7.57]}}, {"charge": "−3", "unpaired_electrons": 1, "carriers": "on or beside the defect", "formation_energy_in_r2scan_ev": 15.81, "correction_included_in_hse06_ev": 0.46, "bonds_of_the_added_Ag": "O at 2.04, O at 2.11, O at 2.12, O at 2.17 Å", "atoms_with_most_spin": [{"atom": "Ag105", "spin": 0.53}, {"atom": "O72", "spin": 0.1, "from_the_added_atom_angstrom": 2.1, "bonds": "Ta at 1.80, Ag at 2.12 Å"}, {"atom": "O33", "spin": 0.1, "from_the_added_atom_angstrom": 2.2, "bonds": "Ta at 1.96, Ta at 2.05, Ag at 2.17 Å"}], "other_minima": [{"uncorrected_energy_over_this_in_hse06_ev": 0.27, "unpaired_electrons": 1}, {"uncorrected_energy_over_this_in_hse06_ev": 2.05, "unpaired_electrons": 1, "carriers": "some trapped elsewhere in the film"}], "unpaired_electrons_tried_in_either_method": [1], "starts": {"HSE06": 3, "r²SCAN": 14}, "largest_force_ev_per_angstrom": 0.026, "relaxed_positions_of_atoms_that_moved_over_0.15_angstrom": {"O1": [7.02, 5.55, 2.93], "O2": [3.54, 1.16, 8.21], "O3": [10.85, 1.08, 3.98], "O5": [8.67, 10.98, 3.63], "O6": [0.04, 5.38, 7.43], "O7": [11.13, 5.83, 4.57], "O8": [5.31, 2.84, 9.51], "O9": [7.68, 6.46, 7.85], "O10": [4.81, 5.59, 8.25], "O11": [0.04, 3.97, 10.01], "O12": [8.56, 4.45, 0.26], "O14": [4.79, 4.13, 3.61], "O15": [10.19, 8.45, 3.92], "O17": [3.78, 3.05, 0.9], "O20": [2.12, 3.73, 6.28], "O21": [2.26, 10.39, 9.38], "O22": [5.86, 10.82, 2.92], "O23": [1.04, 1.69, 7.5], "O24": [2.41, 11.67, 6.45], "O25": [1.84, 5.0, 4.02], "O26": [4.04, 1.67, 4.78], "O27": [5.11, 10.7, 8.6], "O28": [0.39, 9.37, 6.36], "O29": [8.9, 3.17, 3.36], "O30": [6.18, 9.89, 0.39], "O31": [2.25, 3.28, 9.1], "O32": [10.9, 0.83, 9.86], "O35": [10.93, 10.98, 2.22], "O36": [7.01, 1.28, 4.14], "O37": [3.66, 10.15, 1.2], "O38": [2.1, 2.48, 3.01], "O39": [4.14, 0.48, -0.09], "O40": [1.71, 1.22, 10.29], "O41": [7.41, 3.02, 7.18], "O42": [2.03, 0.15, 1.96], "O43": [-0.51, 3.54, 5.55], "O44": [5.75, 11.23, 6.04], "O46": [8.49, 2.19, 9.6], "O47": [9.4, 10.19, 0.47], "O48": [9.13, 7.72, 10.25], "O50": [4.24, 6.62, 3.02], "O51": [8.01, 0.19, 7.81], "O52": [9.79, 5.69, 2.19], "O54": [10.61, 9.43, 8.67], "O55": [1.72, 6.7, 5.85], "O56": [0.99, 6.96, 2.71], "O57": [9.01, 1.16, 1.7], "O59": [6.13, 4.9, 5.83], "O60": [0.84, 11.0, 4.27], "O61": [9.93, 5.55, 9.11], "O62": [2.26, 8.6, 4.12], "O63": [4.48, 3.04, 6.95], "O64": [4.81, 1.09, 2.46], "O65": [1.28, 1.59, 5.12], "O67": [11.7, 1.56, 1.52], "O68": [6.62, 0.98, 0.27], "O70": [6.98, 4.44, 9.23], "O71": [3.11, 9.37, 6.89], "O72": [1.98, 6.14, 9.05], "O73": [3.61, 10.7, 4.42], "O74": [10.61, 2.22, 7.74], "Ta77": [8.27, 4.47, 2.19], "Ta78": [7.12, 2.77, -0.28], "Ta80": [9.51, 9.62, 2.61], "Ta83": [0.45, 2.29, 9.24], "Ta85": [3.9, 2.71, 2.79], "Ta86": [1.99, 9.99, 5.33], "Ta87": [8.23, 5.94, 9.63], "Ta88": [5.31, 0.11, 4.3], "Ta89": [2.62, 6.74, 4.02], "Ta90": [10.43, 0.41, 0.78], "Ta91": [0.83, 0.96, 3.25], "Ta92": [11.32, 1.45, 5.91], "Ta93": [2.91, 2.02, 6.43], "Ta94": [0.73, 4.97, 5.63], "Ta95": [0.23, 5.72, 9.21], "Ta97": [3.34, 10.86, 8.01], "Ta99": [3.52, 2.29, 9.99], "Ta100": [5.28, 11.31, 1.18], "Ta102": [11.0, 6.85, 3.04], "Ta103": [5.77, 4.22, 7.57], "Ag105": [3.19, 6.42, 7.34]}}, {"charge": "−4", "unpaired_electrons": 0, "carriers": "on or beside the defect", "lowest_of_the_charges_tried_at_fermi_levels": "above 2.78 eV", "formation_energy_in_r2scan_ev": 17.82, "correction_included_in_hse06_ev": 0.9, "bonds_of_the_added_Ag": "O at 2.15, O at 2.26, O at 2.45, O at 2.49 Å", "other_minima": [{"uncorrected_energy_over_this_in_hse06_ev": 0.1, "unpaired_electrons": 0}], "unpaired_electrons_tried_in_either_method": [0, 2], "starts": {"HSE06": 2, "r²SCAN": 15}, "largest_force_ev_per_angstrom": 0.035, "relaxed_positions_of_atoms_that_moved_over_0.15_angstrom": {"O2": [3.45, 1.1, 8.25], "O5": [8.67, 10.91, 3.6], "O6": [0.74, 5.43, 7.76], "O7": [11.41, 5.98, 4.81], "O8": [5.2, 2.72, 9.46], "O10": [4.59, 5.39, 8.18], "O11": [-0.3, 3.73, 10.01], "O12": [8.75, 4.99, 0.41], "O14": [4.85, 4.02, 3.58], "O15": [10.25, 8.46, 3.95], "O16": [7.06, 3.29, 1.25], "O17": [3.82, 2.95, 0.92], "O18": [-0.05, 7.52, 9.99], "O19": [8.02, 8.58, 1.91], "O20": [2.32, 3.68, 6.33], "O21": [2.21, 10.3, 9.4], "O22": [5.8, 10.67, 2.93], "O23": [1.03, 1.7, 7.47], "O24": [2.41, 11.61, 6.45], "O25": [1.98, 4.95, 4.13], "O26": [4.02, 1.58, 4.73], "O27": [5.05, 10.63, 8.59], "O28": [0.37, 9.37, 6.4], "O29": [8.82, 3.08, 3.28], "O30": [6.07, 9.75, 0.39], "O31": [2.11, 3.23, 9.22], "O32": [10.83, 0.67, 9.82], "O33": [4.37, 6.91, 5.11], "O34": [7.14, 7.05, 4.82], "O35": [10.92, 10.91, 2.25], "O36": [7.0, 1.14, 4.12], "O37": [3.56, 10.02, 1.22], "O38": [2.08, 2.46, 2.98], "O39": [4.07, 0.38, -0.06], "O40": [1.65, 1.11, 10.31], "O41": [7.55, 3.25, 7.12], "O42": [2.03, 0.09, 1.99], "O43": [-0.35, 3.66, 5.75], "O44": [5.66, 11.14, 6.02], "O46": [8.43, 2.14, 9.53], "O47": [9.39, 10.12, 0.49], "O50": [4.18, 6.36, 2.82], "O52": [9.88, 5.59, 2.62], "O53": [6.73, 7.13, 10.41], "O54": [10.55, 9.54, 8.69], "O55": [2.07, 6.69, 5.86], "O56": [1.03, 6.82, 2.67], "O57": [8.99, 1.05, 1.66], "O59": [5.96, 4.88, 5.8], "O60": [0.8, 11.01, 4.3], "O62": [2.1, 8.55, 4.07], "O63": [4.65, 2.79, 6.91], "O64": [4.83, 1.01, 2.45], "O65": [1.29, 1.61, 5.1], "O67": [11.7, 1.48, 1.47], "O68": [6.55, 0.77, 0.23], "O71": [3.08, 9.32, 6.89], "O72": [1.62, 5.61, 10.55], "O73": [3.56, 10.61, 4.39], "O74": [10.56, 2.13, 7.72], "Ta78": [7.0, 2.49, -0.39], "Ta80": [9.5, 9.54, 2.6], "Ta81": [8.65, 1.92, 7.56], "Ta83": [0.34, 2.19, 9.24], "Ta85": [3.9, 2.63, 2.83], "Ta86": [1.93, 9.92, 5.31], "Ta87": [8.21, 5.9, 9.57], "Ta88": [5.27, 0.01, 4.29], "Ta89": [2.68, 6.7, 3.93], "Ta90": [10.44, 0.31, 0.77], "Ta91": [0.83, 0.95, 3.24], "Ta92": [11.34, 1.55, 5.87], "Ta93": [2.95, 1.94, 6.44], "Ta94": [1.04, 5.09, 5.85], "Ta95": [0.22, 5.58, 9.53], "Ta96": [8.77, 1.2, 3.72], "Ta97": [3.29, 10.82, 8.04], "Ta98": [10.42, 9.52, 6.86], "Ta99": [3.41, 2.22, 10.04], "Ta100": [5.16, 11.14, 1.22], "Ta102": [11.13, 6.83, 3.2], "Ta103": [5.72, 4.18, 7.57], "Ag105": [3.79, 7.27, 7.51]}}]}